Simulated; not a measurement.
{"molecule": "WCl5(OH)", "what": "The cross section and rate for the ionisation of pentachloro(hydroxo)tungsten by electrons, with its polarisability, in the gas", "formula": "HCl5OW", "ligands": {"OH": "hydroxo"}, "about": "Each species is calculated as one molecule in vacuum, in its lowest form found. Molecules are chosen to fill series, and some have never been made.", "series": ["The ions of WCl5X, in the gas", "The ions of WClₙ(OH), in the gas"], "method": {"structure": "The lowest form found of the neutral, a singlet, from starts that the learned potential OrbMol-v2 proposed. It was relaxed in ωB97X-D3(BJ), in PySCF.", "cross_section": "The binary-encounter-Bethe (BEB) model of Kim and Rudd (Phys. Rev. A 50, 3954), a formula with no fitted constant, on the binding and kinetic energies of Hartree–Fock orbitals from PySCF 2.15.1. Those are in def2-TZVP. The level with the largest share (90%) of the orbital that ωB97X-D3(BJ)'s ion lacks is moved to ωB97M-V's vertical ionisation energy, as is any that lies above that, and the others keep Hartree–Fock's energies, which are often too deep. The rates depend strongly on those levels, so they're rougher than the peak. It's the total over all the ions that a collision gives, but leaves out excitation followed by autoionisation. Orbitals of like energies are listed together. Atoms beyond Ne have that basis uncontracted, and SBKJC core potentials, after Huo and Kim (Chem. Phys. Lett. 319, 576). Ionisation from those cores is left out.", "on_G₀W₀'s_levels": "The same sum, on ωB97X-D3(BJ)'s orbitals in that basis, with their binding energies from PySCF's G₀W₀ (density-fitted, by analytic continuation), and with no level moved. Each estimates a band of the photoelectron spectrum, without spin–orbit coupling, though beyond about 20 eV a real band often breaks up into satellites. Levels that DFT puts deeper than 40 eV only keep DFT's energies, and are marked so. A level's make-up is Löwdin's, in the free atoms' orbitals.", "dipole_and_polarisability": "ωB97M-V without its VV10 term, in PySCF, with all electrons in x2c-TZVPPall and diffuse functions. The polarisability is the electronic part alone, from the dipole in small static fields."}, "checks_against_measurements": ["On 1 measured peak cross section of a transition metal's compound, BEB on Hartree–Fock's levels is off by 0.30 Å² (2.0%), but that is too few to judge. BEB on G₀W₀'s levels is off by 9.7%.", "The rates, and the cross sections away from the peak, aren't checked.", "On 23 measured first photoelectron bands of transition metals' compounds (mostly closed shells), G₀W₀ is off by a mean of 0.25 eV (2.6%) and at most 0.7 eV, which passes the limit of 5% that was set beforehand. Their deeper levels aren't checked.", "On 16 measured polarisabilities (of hydrides, halides, three metallocenes and OsO4), ωB97M-V is off by a mean of 0.31 Å³ (3.6%), which passes the limit of 6% that was set beforehand, as do its trends. It had no case like this one, so this counts as unchecked."], "doubts": ["Some of these results are doubtful; see the notes after them."], "vertical_ionisation_energy_eV": {"ωB97M-V": 11.04, "PBE0-D3(BJ)": 10.73, "r²SCAN-D4": 10.31, "B2GP-PLYP-D3(BJ)": 10.91, "CCSD(T)": 10.96}, "Hartree–Fock_orbitals_[binding_eV,kinetic_eV,electrons]": [[12.1, 26.2, 2], [12.2, 26.8, 4, "moved to the ionisation energy"], [12.8, 25.8, 4], [13.2, 25.7, 4], [13.8, 30.7, 4], [15.0, 25.7, 4], [15.5, 27.4, 2], [15.9, 22.0, 2], [17.0, 25.5, 2], [17.0, 28.6, 2], [17.3, 44.8, 2], [17.8, 49.2, 2], [21.7, 52.3, 2], [30.0, 16.1, 8], [31.0, 14.4, 2], [38.0, 74.9, 2], [60.2, 50.6, 6], [101.0, 37.2, 2], [561.8, 794.4, 2]], "BEB_cross_section_Å²": {"12 eV": 0.221, "15 eV": 2.0, "20 eV": 6.69, "30 eV": 13.4, "50 eV": 19.0, "70 eV": 20.2, "100 eV": 19.7, "200 eV": 15.7, "500 eV": 9.18, "1000 eV": 5.56}, "its_peak": {"eV": 75, "Å²": 20.2}, "BEB_rate_coefficient_for_Maxwellian_electrons_m³_per_s": {"kT = 2 eV": {"value": 2.8e-16, "with_the_methods'_highest_and_lowest_ionisation_energies": [2.8e-16, 3.6e-16]}, "kT = 3 eV": {"value": 2.9e-15, "with_the_methods'_highest_and_lowest_ionisation_energies": [2.9e-15, 3.4e-15]}, "kT = 5 eV": {"value": 2.3e-14, "with_the_methods'_highest_and_lowest_ionisation_energies": [2.3e-14, 2.5e-14]}, "kT = 10 eV": {"value": 1.3e-13, "with_the_methods'_highest_and_lowest_ionisation_energies": [1.3e-13, 1.4e-13]}}, "on_G₀W₀'s_levels": {"G₀W₀_levels_[binding_eV,kinetic_eV,electrons,make-up]": [[11.1, 27.2, 6, "98% Cl 3p"], [11.7, 25.8, 6, "98% Cl 3p"], [12.0, 28.7, 2, "90% Cl 3p"], [12.2, 35.7, 2, "73% Cl 3p, 25% O 2p"], [12.6, 30.8, 2, "82% Cl 3p"], [13.5, 27.3, 4, "84% Cl 3p"], [13.9, 28.2, 2, "79% Cl 3p"], [14.3, 23.3, 2, "66% Cl 3p, 33% W 5d"], [15.0, 29.9, 2, "60% Cl 3p, 29% W 5d"], [15.1, 41.3, 2, "45% O 2p, 32% W 5d"], [15.2, 25.0, 2, "72% Cl 3p"], [15.3, 45.7, 2, "50% O 2p, 26% W 5d"], [19.2, 53.4, 2, "65% O 2p"], [25.0, 16.2, 8, "92% Cl 3s"], [25.8, 14.5, 2, "78% Cl 3s"], [32.1, 75.5, 2, "74% O 2s"], [53.8, 50.4, 6, "98% W 5p", "DFT's"], [89.8, 37.5, 2, "97% W 5s", "DFT's"], [525.2, 793.8, 2, "100% O 1s", "DFT's"]], "BEB_cross_section_Å²": {"12 eV": 0.375, "15 eV": 3.31, "20 eV": 9.19, "30 eV": 16.8, "50 eV": 22.8, "70 eV": 23.9, "100 eV": 23.0, "200 eV": 18.0, "500 eV": 10.4, "1000 eV": 6.28}, "its_peak": {"eV": 71, "Å²": 23.9}, "BEB_rate_coefficient_for_Maxwellian_electrons_m³_per_s": {"kT = 2 eV": 4.5e-16, "kT = 3 eV": 4.3e-15, "kT = 5 eV": 3.1e-14, "kT = 10 eV": 1.7e-13}, "agreement": "Its first level, at 11.02 eV, is within 1% of ωB97M-V's vertical ionisation energy without its spin–orbit shift. Its peak is 18% above that on Hartree–Fock's levels, and its rate at kT = 3 eV is 49% above theirs."}, "in_ωB97M-V": {"dipole_moment_D": 2.04, "mean_polarisability_Å³": 19.6}, "atoms_in_ωB97X-D3(BJ)_Å": "W 0.000 0.000 0.000; Cl 1.469 -1.581 -0.760; Cl -1.403 -1.679 0.595; Cl 1.195 0.066 1.938; Cl 1.382 1.728 -0.719; Cl -1.466 1.478 0.949; O -0.758 0.204 -1.666; H -0.551 0.803 -2.390", "notes_on_the_results": {"doubts": ["In r²SCAN-D4, WCl5(OH)⁺ at the neutral's structure slid away from the electronic state that it started in."]}, "run_times": ["ωB97X-D3(BJ) relaxations of a neutral species, with its vibrations, and its single points in four functionals and with spin–orbit coupling, and its ions at that structure, its Hartree–Fock orbitals and its dipole in small fields, in PySCF (8 atoms): 1,925 s on 8 vCPUs (AMD EPYC).", "ωB97X-D3(BJ) single points of a neutral and its cation, with the neutral's Hartree–Fock orbitals and G0W0 levels, in PySCF (8 atoms): 262 s on 8 vCPUs (AMD EPYC)."]}